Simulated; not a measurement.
{"material": "amorphous In₆₅Si₂₃Ga₁₂ oxide", "family": "amorphous oxide semiconductors", "design": {"base": "In", "second": "Ga", "second_percent": 12, "third": "Si", "third_percent": 23, "fourth": null, "fourth_percent": 0}, "nominal_atomic_percent": {"Ga": 4.59, "In": 24.86, "O": 61.76, "Si": 8.8}, "method": "One cell of this glass, which learned potentials quenched from the melt and DFT then relaxed. One cell's values scatter about the glass's. Springs kept the hot anions from pairing. So fast a quench leaves more disorder than a real glass has, and the composition may really crystallise or unmix. VASP then calculated the cells in r²SCAN+rVV10 at one k-point, without spin. A cell counts as relaxed if no force is over 0.15 eV/Å. A learned potential proposes how the ions follow a strain or a field, and directions in which it slides are pinned. That can leave one cell's modulus a fifth too high. The moduli are Voigt's averages, an upper bound. Neighbours are counted within 1.32 times the cation's usual distance to its three nearest anions, and their means are over the cations. The mean bond length averages each kind of bond's median. The formation energy is from the elements' crystals and molecules, whose runs had their own cutoff and k-meshes, with no correction. The electrons' responses are plain r²SCAN's. ε∞ is from our DFT code, by perturbation theory on a 3×3×3 mesh, with the cells as VASP had relaxed them. The ions' part of κ is VASP's, with Born charges from a finite field at one k-point. The spectrum is VASP's, of independent electrons on a 3×3×3 mesh, with the empty bands raised by HSE06's shift. Tauc's line is fitted where α is 30,000 to 200,000 per cm, and no gap is given where it ends well below the cells' lowest transitions. The index is at 633 nm, from our DFT code's ε∞, with that spectrum's dispersion.", "check_against_measurements": {"summary": "Against measurements on dense films and bulk glasses of oxides and oxynitrides, this method's mean error, and its root-mean-square error in a change, were: density 1% low and 5% (45 cases); Young's modulus 18% low and 21% (29 cases); index 1% high and 3% (34 cases); dielectric constant κ 3% low and 37% (76 cases); Tauc gap 13% low and 23% (31 cases, and 1 with no value). Over amorphous materials of all sorts, they were 1% high and 2% for 50 bond lengths, and 1% high and 13% for 53 coordination numbers. No formation energy or thermal conductivity was compared. Those cases had ε∞ from VASP's finite field at one k-point, so the index and κ with our DFT code's ε∞ haven't been compared with measurements.", "properties": {"density": {"bar": "met", "least_change_taken_as_resolved": "12%"}, "Young's modulus": {"bar": "missed, with an error in a change of 21% (23% among films), against a bar of 11% and 64% for predicting no change", "least_change_taken_as_resolved": "26%"}, "refractive index": {"bar": "missed, with an error in a change of 4.1% among films, against a bar of 3.5% and 19% for predicting no change", "least_change_taken_as_resolved": "7%"}, "dielectric constant κ": {"bar": "missed, with an error in a change of 37% (45% among films), against a bar of 15% and 90% for predicting no change", "least_change_taken_as_resolved": "57%"}, "mean bond length": {"bar": "missed, with an error in a change of 2.7% among films, against a bar of 2% and 22% for predicting no change", "least_change_taken_as_resolved": "4%"}, "mean coordination number": {"bar": "missed, with an error in a change of 13% (15% among films), against a bar of 10% and 69% for predicting no change", "least_change_taken_as_resolved": "17%"}}}, "atoms_in_the_cell": {"Ga": 5, "In": 25, "O": 63, "Si": 9}, "density_g_per_cm3": 5.346, "youngs_modulus_gpa": 83.595, "mean_coordination": 4.949, "mean_bond_length_angstrom": 2.013, "formation_energy_ev_per_atom": -2.096, "static_dielectric_constant": 10.337, "refractive_index": 1.914, "bulk_modulus_gpa": 81.953, "shear_modulus_gpa": 31.427, "electronic_dielectric_constant": 3.535, "hse06_gap_between_levels_at_gamma_ev": 3.024, "failures": [], "structure_from_the_learned_potential": {"cubic_cell_side_angstrom": 11.193, "positions_angstrom": {"Ga": [[8.412, 8.99, 8.552], [7.952, 3.514, 0.14], [7.76, 9.634, 4.939], [7.46, 4.421, 3.304], [10.847, 8.957, 4.754]], "In": [[2.393, 7.117, 4.88], [8.719, 6.388, 5.609], [10.511, 4.211, 2.624], [8.1, 5.949, 9.252], [5.19, 5.438, 0.541], [2.324, 6.393, 10.85], [10.253, 3.526, 7.613], [5.551, 6.647, 4.287], [1.309, 1.698, 1.39], [6.947, 0.747, 10.294], [0.965, 9.474, 10.556], [3.384, 0.619, 10.269], [8.385, 0.445, 7.242], [2.852, 4.838, 2.667], [8.162, 7.177, 2.481], [0.128, 7.438, 7.814], [9.1, 9.882, 1.532], [4.25, 4.462, 8.408], [10.358, 0.889, 9.962], [7.178, 3.645, 6.28], [5.383, 9.089, 0.641], [1.056, 2.375, 4.568], [9.81, 0.768, 3.795], [2.831, 8.918, 8.055], [6.765, 1.008, 3.523]], "O": [[8.618, 2.462, 7.086], [7.364, 8.721, 1.309], [11.087, 10.558, 5.648], [10.023, 7.836, 1.805], [2.885, 1.886, 5.195], [4.904, 7.475, 10.553], [0.849, 3.207, 6.52], [1.272, 8.04, 0.881], [8.142, 0.374, 5.096], [3.398, 10.581, 4.584], [7.47, 7.824, 4.462], [6.963, 5.015, 10.78], [9.068, 5.564, 3.642], [3.479, 6.328, 1.407], [10.236, 7.696, 5.935], [4.006, 1.965, 8.846], [3.73, 4.875, 10.298], [1.219, 0.624, 10.775], [9.396, 9.636, 3.762], [3.376, 1.904, 0.702], [9.377, 4.583, 10.372], [4.61, 0.555, 6.603], [8.452, 3.761, 1.884], [3.762, 5.671, 4.296], [7.057, 7.992, 9.305], [10.343, 10.302, 11.181], [8.519, 10.718, 9.214], [6.887, 5.348, 5.161], [9.508, 7.545, 8.844], [4.305, 9.39, 2.322], [4.754, 8.351, 7.94], [0.373, 9.661, 8.274], [10.66, 0.793, 7.763], [10.948, 3.112, 0.784], [0.867, 8.148, 3.575], [1.528, 3.329, 2.766], [6.476, 5.898, 2.459], [5.811, 5.953, 8.427], [1.624, 7.654, 9.344], [4.665, 3.84, 1.94], [2.817, 5.111, 7.149], [7.034, 2.927, 4.281], [0.185, 5.371, 7.535], [6.068, 10.226, 4.197], [2.902, 9.891, 9.877], [8.394, 0.528, 2.232], [0.636, 5.857, 2.268], [4.336, 8.252, 4.715], [6.498, 1.044, 8.244], [8.583, 1.93, 10.535], [8.082, 9.561, 6.799], [1.201, 5.365, 5.051], [2.099, 11.114, 6.936], [0.578, 0.731, 3.086], [5.331, 10.836, 10.776], [1.727, 8.154, 6.489], [11.081, 2.881, 9.412], [5.367, 3.162, 7.137], [6.091, 2.414, 0.284], [5.078, 1.219, 2.496], [0.731, 5.19, 10.575], [8.571, 5.1, 7.313], [10.228, 2.81, 4.203]], "Si": [[5.101, 1.634, 7.708], [10.905, 4.009, 10.591], [4.543, 9.656, 3.881], [3.208, 0.46, 5.777], [4.839, 2.323, 1.365], [5.535, 7.464, 9.003], [0.453, 10.837, 7.154], [0.398, 7.449, 2.113], [1.375, 4.774, 6.549]]}}, "structure_relaxed_by_dft": {"cubic_cell_side_angstrom": 11.164, "positions_angstrom": {"Ga": [[8.422, 8.958, 8.557], [7.94, 3.497, 0.143], [7.742, 9.607, 4.943], [7.436, 4.406, 3.304], [10.833, 8.943, 4.742]], "In": [[2.396, 7.087, 4.875], [8.698, 6.372, 5.598], [10.5, 4.21, 2.639], [8.119, 5.927, 9.24], [5.186, 5.41, 0.531], [2.344, 6.406, 10.814], [10.231, 3.488, 7.578], [5.537, 6.638, 4.247], [1.314, 1.703, 1.38], [6.934, 0.725, 10.308], [0.942, 9.439, 10.481], [3.366, 0.613, 10.243], [8.337, 0.449, 7.239], [2.839, 4.835, 2.645], [8.158, 7.159, 2.471], [0.137, 7.411, 7.783], [9.069, 9.863, 1.516], [4.189, 4.424, 8.386], [10.342, 0.9, 9.949], [7.13, 3.651, 6.277], [5.343, 9.037, 0.644], [1.076, 2.341, 4.553], [9.781, 0.764, 3.797], [2.856, 8.907, 7.995], [6.736, 1.0, 3.526]], "O": [[8.564, 2.464, 7.088], [7.336, 8.694, 1.292], [11.052, 10.569, 5.621], [10.005, 7.826, 1.78], [2.911, 1.888, 5.202], [4.872, 7.449, 10.495], [0.868, 3.177, 6.5], [1.286, 8.045, 0.858], [8.117, 0.377, 5.098], [3.368, 10.534, 4.6], [7.452, 7.802, 4.441], [6.942, 4.986, 10.725], [9.068, 5.553, 3.645], [3.499, 6.338, 1.404], [10.199, 7.695, 5.929], [3.966, 1.979, 8.825], [3.702, 4.839, 10.285], [1.216, 0.63, 10.74], [9.372, 9.612, 3.745], [3.365, 1.911, 0.694], [9.368, 4.582, 10.366], [4.595, 0.511, 6.627], [8.447, 3.759, 1.885], [3.759, 5.648, 4.274], [7.059, 7.913, 9.265], [10.313, 10.271, 11.14], [8.485, 10.693, 9.215], [6.859, 5.337, 5.137], [9.534, 7.525, 8.88], [4.303, 9.318, 2.351], [4.789, 8.376, 7.899], [0.32, 9.649, 8.251], [10.615, 0.824, 7.745], [10.94, 3.12, 0.786], [0.879, 8.127, 3.558], [1.534, 3.312, 2.767], [6.471, 5.884, 2.43], [5.738, 5.91, 8.378], [1.65, 7.634, 9.277], [4.654, 3.834, 1.944], [2.8, 5.133, 7.098], [7.0, 2.911, 4.282], [0.161, 5.35, 7.473], [6.041, 10.205, 4.219], [2.889, 9.866, 9.823], [8.36, 0.535, 2.218], [0.655, 5.848, 2.233], [4.327, 8.222, 4.758], [6.472, 1.058, 8.265], [8.569, 1.922, 10.503], [8.069, 9.527, 6.803], [1.18, 5.336, 4.998], [2.082, 11.091, 6.936], [0.575, 0.719, 3.069], [5.301, 10.804, 10.779], [1.708, 8.169, 6.445], [11.071, 2.888, 9.382], [5.318, 3.14, 7.098], [6.083, 2.402, 0.295], [5.046, 1.202, 2.499], [0.749, 5.207, 10.53], [8.537, 5.098, 7.301], [10.212, 2.801, 4.216]], "Si": [[5.075, 1.626, 7.703], [10.903, 4.017, 10.564], [4.526, 9.617, 3.907], [3.201, 0.451, 5.784], [4.823, 2.315, 1.37], [5.522, 7.426, 8.95], [0.432, 10.831, 7.138], [0.413, 7.445, 2.089], [1.361, 4.754, 6.501]]}}, "run_times": ["r²SCAN response to a field in our DFT code, 4 runs (102 atoms): 27 to 31 s each on one H100."]}